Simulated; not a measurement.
{"formula": "KBiP2Se6", "space_group": "P2_1", "property": "Bader charges", "method": {"name": "r²SCAN+rVV10, with Bader's analysis of the density", "program": "our DFT code", "known_error": "In our tests on over 100 crystals, our DFT code's and VASP's mean charges of an element differed by 0.01 e in the median, and by about 0.3 e at most, in perchlorates, where our DFT code's match a calculation with all the electrons."}, "notes": ["Sites are numbered by element in the order of the structure's list, and are given only where an element's atoms differ by 0.05 e or more.", "A Bader charge is not an oxidation state: in a salt it's usually smaller, and in an alloy it also counts how the atoms share the space.", "Our own script averages the atoms' charges, and gives any maximum of the density on a bond between two like atoms of a non-metal or metalloid to those atoms.", "The values leave out spin–orbit coupling.", "The remaining notes are on the crystal's structure and ground state.", "Without spin–orbit coupling, the gap in r²SCAN+rVV10 of a compound of Pb, Bi or Po can be far wider than the real one, as it is in PbTe and Bi₂Te₃.", "With spin–orbit coupling a gap in r²SCAN+rVV10 is usually too narrow, so it needn't be nearer the real one than the gap without."], "structure": {"cell": {"a": 6.931, "b": 7.632, "c": 10.211, "beta": 91.35}, "sites": [["K", "2a", 0.1958, 0, 0.4968], ["Bi", "2a", 0.2898, 0.763, 0.9788], ["P", "2a", 0.1898, 0.2887, 0.8215], ["P", "2a", 0.3017, 0.5095, 0.6975], ["Se", "2a", 0.0777, 0.6939, 0.2652], ["Se", "2a", 0.0853, 0.7149, 0.7261], ["Se", "2a", 0.1463, 0.41, 0.0177], ["Se", "2a", 0.3353, 0.4206, 0.5021], ["Se", "2a", 0.4268, 0.0945, 0.8228], ["Se", "2a", 0.4373, 0.1003, 0.1904]], "relaxed_in": "r²SCAN+rVV10", "starting_structure": "a measured one from the Crystallography Open Database"}, "values": {"mean_charges_e": {"K": 0.82, "Bi": 1.22, "P": 0.41, "Se": -0.48}, "charges_of_unlike_sites_e": {"Se1": -0.48, "Se2": -0.5, "Se3": -0.44, "Se4": -0.51, "Se5": -0.48, "Se6": -0.45}, "mean_basin_volumes_Å3": {"K": 21.2, "Bi": 23.8, "P": 15.0, "Se": 32.5}}, "ground_state": {"method": "r²SCAN+rVV10", "program": "our DFT code", "energy_above_hull_meV_per_atom": 0, "magnetic_order": "none"}, "run_times": {"this_property": ["Our DFT code, r²SCAN+rVV10 single point with Bader charges (20 atoms, 72 k-points): 29 s on 16 vCPUs (AMD EPYC)."]}}